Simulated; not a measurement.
{"formula": "Hg2SnGeAs4", "space_group": "I-4", "property": "phonon-limited electrical resistivity", "method": {"name": "An attempt at harmonic phonons and their coupling to the electrons by linear response in r²SCAN, without spin–orbit coupling", "program": "dft", "known_error": "In our tests it gave 0.35 to 1.6 times the measured resistivities of 37 compounds, and typically 0.85 times."}, "notes": ["The run wasn't on the structure given, but on the one to which it relaxes again in r²SCAN without dispersion forces."], "caution": "The crystal's structure or ground state is in some doubt; see the notes after the results.", "structure": {"cell": {"a": 6.03, "c": 11.676}, "sites": [["Hg", "2a", 0, 0, 0], ["Hg", "2c", 0, 0.5, 0.25], ["Sn", "2b", 0, 0, 0.5], ["Ge", "2d", 0, 0.5, 0.75], ["As", "8g", 0.235, 0.2639, 0.6306]], "relaxed_in": "r²SCAN+rVV10", "starting_structure": "a calculated one from the Open Quantum Materials Database"}, "values": {"resistivity_300K_microohm_cm": null}, "ground_state": {"method": "r²SCAN+rVV10", "program": "dft", "energy_above_hull_meV_per_atom": 38, "magnetic_order": "none"}, "notes_on_the_results": {"notes": ["No value is given. On its mesh of k-points, and without spin–orbit coupling, r²SCAN gives it a gap of about 0.2 eV, so the linear response wasn't started. The crystal may be a semiconductor, or a semimetal whose small pockets that mesh misses.", "The remaining notes are on the crystal's structure and ground state.", "The ground state's bands, in r²SCAN+rVV10, touch or overlap only slightly, and that functional can close a real gap."]}, "run_times": {"this_property": ["r²SCAN single point, 3 runs (8 atoms): from 9 s (4×4×4 k-mesh) to 22 s (200 k-points) on 4 vCPUs (Intel Xeon), summing to 51 s.", "r²SCAN relaxation (8 atoms, 5×5×5 k-mesh, 5 steps): 19 s on 4 vCPUs (Intel Xeon).", "Together these used 4.7 vCPU-minutes."]}}